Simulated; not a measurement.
{"property": "energy of a planar fault", "host": "BN", "host_structure": "zinc-blende", "fault": "inclusion of four hexagonally stacked layers on (1 1 1)", "series": ["The inclusion of four hexagonally stacked layers on (1 1 1) in zinc-blende crystals", "Planar faults in zinc-blende BN"], "definition": "The energy is the excess over the perfect crystal, for each unit of the fault's area. The energy is the whole inclusion's, with both its faces.", "method": "r²SCAN, with plane waves and PAW, in a periodic cell of 50 atoms with no vacuum, and one fault in its 52 Å. The stacking defines the structure, so none was searched for. The atoms and the cell relaxed along the normal, keeping the threefold symmetry. The plane waves faded out smoothly about a cutoff of 510 eV, with Gaussian smearing of 0.01 eV, and energies are taken to zero width. It was relaxed on 11×11×1 k-points, and its energy is on 18×18×1. The DFT code's search for lower electronic states ran on each final structure, and included magnetic ones. HSE06, PBEsol and LDA repeated it as single points on r²SCAN's structures, at 480, 480 and 480 eV. The structures were scaled by 0.999 for PBEsol and 0.992 for LDA, which brings the pure host to that functional's own volume. HSE06 took the coarser mesh, and its energies add r²SCAN's change from that to the finer one. TASK gave band edges alone. There is no spin–orbit coupling, and no vibration or temperature. Neighbours are listed out to 1.91 Å, or to 1.22 times the nearest one's distance if that is more.", "known_errors": "Against measured intrinsic, I2 and single Shockley faults in 20 semiconductors, the median error was 10% (6 mJ/m²) in r²SCAN, 11% in HSE06, 18% in PBEsol and 29% in LDA. r²SCAN missed by a factor of 1.7 to 4.6 in ZnO, where it was low, and in GaN, InN, BeO, ZnS and ZnSe, where it was high. Other stackings' energies weren't checked. Cells half as long again moved 14 faults' energies by 1.2 mJ/m² (0.5%) on average, and at most by 9 (2.5%).", "fault_energy_mJ_per_m2": {"r2SCAN": 434, "HSE06": 436, "PBEsol": 377, "LDA": 405}, "agreement": "The methods agree on the sign. They span 59, or 14% of their mean size.", "band_edges": {"about": "These are one-electron levels of the repeated cell, with no exciton. Each shift is from the perfect crystal's edge, aligned by the atoms' potentials midway between faults, and a narrowing over the gap means that the bands overlap. r²SCAN looked for the edges at the crystal's valleys and along lines of the plane's zone, and the other functionals took its best k-points, which are in the cell's first two reciprocal vectors. A share is a level's within 6 Å of a fault's middle, where 20% of the atoms lie. A level that the fault binds weakly or repels depends on the faults' spacing, and on the field that their steps of potential leave between them. A shift away from the gap comes from the repetition, and a lone fault has none. Against 12 measured falls of an exciton's energy at stacking faults, HSE06's narrowing had a median error of 23% (0.03 eV). It was within 15% for six of seven faults in 4H-SiC and 78% too large for the (4,1) fault, and 31 to 52% too small in GaN, ZnO and GaAs. Other boundaries' levels weren't checked. Cells half as long again moved five narrowings by 0.02 eV (14%) on average, and more than doubled 3C-SiC's, which is polar.", "HSE06": {"perfect_gap_eV": 5.789, "narrowing_eV": 0.055, "last_filled_level": {"shift_eV": 0.088, "share_near_a_fault": 0.7, "k_in_the_plane": [0.0, 0.0]}, "first_empty_level": {"shift_eV": 0.033, "share_near_a_fault": 0.01, "k_in_the_plane": [0.5, 0.0]}}, "r2SCAN": {"perfect_gap_eV": 4.996, "narrowing_eV": 0.051, "last_filled_level": {"shift_eV": 0.084, "share_near_a_fault": 0.7, "k_in_the_plane": [0.0, 0.0]}, "first_empty_level": {"shift_eV": 0.033, "share_near_a_fault": 0.01, "k_in_the_plane": [0.5, 0.0]}}, "TASK": {"perfect_gap_eV": 5.441, "narrowing_eV": 0.058, "last_filled_level": {"shift_eV": 0.089, "share_near_a_fault": 0.66, "k_in_the_plane": [0.0, 0.0]}, "first_empty_level": {"shift_eV": 0.031, "share_near_a_fault": 0.01, "k_in_the_plane": [0.5, 0.0]}}, "agreement_on_the_narrowing": "The methods agree on the sign. They span 0.007, or 13% of their mean size."}, "rise_in_an_electron's_potential_energy_across_the_fault_towards_the_cation_face_eV": {"r2SCAN": 0.168, "HSE06": 0.176, "PBEsol": 0.169, "LDA": 0.155}, "at_the_fault_r2SCAN": {"energy_for_each_cell_of_the_plane_meV": 152.9, "area_of_that_cell_ang2": 5.64, "on_the_coarser_mesh_mJ_per_m2": 434, "expansion_along_the_normal_ang": 0.075, "before_relaxing_mJ_per_m2": 469, "layers_by_cubic_or_hexagonal_stacking": "ccccccccccchhhhcccccccccc", "nearest_inequivalent_atoms": [{"element": "N", "height_ang": -4.47, "stacking": "cubic", "neighbours_ang": "4 B at 1.564", "bader_charge_e": -2.27}, {"element": "B", "height_ang": -3.94, "stacking": "hexagonal", "neighbours_ang": "3 N at 1.564, 1 N at 1.575", "bader_charge_e": 2.26}, {"element": "N", "height_ang": -2.37, "stacking": "hexagonal", "neighbours_ang": "3 B at 1.566, 1 B at 1.575", "bader_charge_e": -2.26}, {"element": "B", "height_ang": -1.84, "stacking": "hexagonal", "neighbours_ang": "3 N at 1.566, 1 N at 1.574", "bader_charge_e": 2.26}, {"element": "N", "height_ang": -0.26, "stacking": "hexagonal", "neighbours_ang": "3 B at 1.566, 1 B at 1.574", "bader_charge_e": -2.26}, {"element": "B", "height_ang": 0.26, "stacking": "hexagonal", "neighbours_ang": "3 N at 1.566, 1 N at 1.574", "bader_charge_e": 2.26}, {"element": "N", "height_ang": 1.84, "stacking": "hexagonal", "neighbours_ang": "3 B at 1.566, 1 B at 1.574", "bader_charge_e": -2.26}, {"element": "B", "height_ang": 2.37, "stacking": "hexagonal", "neighbours_ang": "3 N at 1.566, 1 N at 1.574", "bader_charge_e": 2.26}, {"element": "N", "height_ang": 3.94, "stacking": "hexagonal", "neighbours_ang": "3 B at 1.564, 1 B at 1.574", "bader_charge_e": -2.26}, {"element": "B", "height_ang": 4.47, "stacking": "cubic", "neighbours_ang": "4 N at 1.564", "bader_charge_e": 2.27}]}, "perfect_crystal_r2SCAN": {"space_group": "F-43m (216)", "unstrained_cell_to_which_the_indices_refer": {"a_ang": 3.61, "b_ang": 3.61, "c_ang": 3.61, "alpha": 90.0, "beta": 90.0, "gamma": 90.0}, "bulk_modulus_at_fixed_shape_and_sites_GPa": 391, "unstrained_gap_eV": 5.0, "atoms": [{"element": "N", "neighbours_ang": "4 B at 1.563", "bader_charge_e": -2.26}, {"element": "B", "neighbours_ang": "4 N at 1.563", "bader_charge_e": 2.26}]}, "structure_r2SCAN": {"space_group": "P3m1 (156)", "cell_ang": [[2.552, 0.0, 0.0], [1.276, 2.21, 0.0], [0.0, 0.0, 52.176]], "atoms_ang": ["B 0.000 0.000 -0.036", "N 0.000 0.000 1.527", "B 2.552 1.474 2.048", "N 2.552 1.474 3.611", "B 1.276 0.737 4.132", "N 1.276 0.737 5.695", "B 0.000 0.000 6.216", "N 0.000 0.000 7.779", "B 2.552 1.474 8.300", "N 2.552 1.474 9.863", "B 1.276 0.737 10.384", "N 1.276 0.737 11.948", "B 0.000 0.000 12.468", "N 0.000 0.000 14.032", "B 2.552 1.474 14.552", "N 2.552 1.474 16.116", "B 1.276 0.737 16.637", "N 1.276 0.737 18.200", "B 0.000 0.000 18.721", "N 0.000 0.000 20.284", "B 2.552 1.474 20.804", "N 2.552 1.474 22.367", "B 1.276 0.737 22.893", "N 1.276 0.737 24.468", "B 2.552 1.474 24.996", "N 2.552 1.474 26.570", "B 1.276 0.737 27.099", "N 1.276 0.737 28.673", "B 2.552 1.474 29.202", "N 2.552 1.474 30.776", "B 1.276 0.737 31.300", "N 1.276 0.737 32.862", "B 0.000 0.000 33.383", "N 0.000 0.000 34.946", "B 2.552 1.474 35.467", "N 2.552 1.474 37.030", "B 1.276 0.737 37.551", "N 1.276 0.737 39.114", "B 0.000 0.000 39.635", "N 0.000 0.000 41.199", "B 2.552 1.474 41.719", "N 2.552 1.474 43.283", "B 1.276 0.737 43.803", "N 1.276 0.737 45.367", "B 0.000 0.000 45.888", "N 0.000 0.000 47.451", "B 2.552 1.474 47.972", "N 2.552 1.474 49.535", "B 1.276 0.737 50.056", "N 1.276 0.737 51.619"]}, "run_times": ["r²SCAN relaxation of the perfect crystal, in the DFT code (2 atoms): 6 s on 8 vCPUs (AMD EPYC).", "r²SCAN relaxation of a fault, with single points of it and of the perfect crystal, in the DFT code (50 atoms): 202 s on 16 vCPUs (Intel Xeon).", "HSE06 single points on r²SCAN's structures, in the DFT code (50 atoms): 872 s on 16 vCPUs (AMD EPYC 9755).", "PBEsol search for the perfect crystal's volume, in the DFT code (2 atoms): 4 s on 8 vCPUs (AMD EPYC).", "PBEsol single points on r²SCAN's structures, in the DFT code (50 atoms): 109 s on 16 vCPUs (AMD EPYC).", "LDA search for the perfect crystal's volume, in the DFT code (2 atoms): 3 s on 8 vCPUs (AMD EPYC).", "LDA single points on r²SCAN's structures, in the DFT code (50 atoms): 240 s on 16 vCPUs (Intel Xeon).", "TASK single points on r²SCAN's structures, in the DFT code (50 atoms): 161 s on 16 vCPUs (Intel Xeon)."]}